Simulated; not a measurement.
{"formula": "Sc2Al", "space_group": "P6_3/mmc", "property": "relaxed structure and ground state", "method": {"name": "PBEsol", "program": "VASP 6.6.1", "in_general": "The crystal is relaxed with density functional theory in VASP, a plane-wave PAW code, using PBEsol, a GGA functional, with spin. DFT starts from a learned potential's guess (PET-MAD or PET-OMat) where that lies near the starting structure, and from the starting structure too where the guess goes far. A few collinear magnetic orders are tried wherever a moment survives, and the relaxation keeps the starting symmetry unless such an order lowers it. All this is at 0 K, for perfectly ordered crystals, without zero-point energy, spin–orbit coupling, a Hubbard U or long-range dispersion forces. VASP gives the energies, forces and stresses, and our own optimiser moves the atoms and the cell, with the stress corrected for the finite cutoff."}, "values": {"volume_Å3_per_atom": 20.68, "density_g_per_cm3": 3.13, "formation_energy_eV_per_atom": -0.354, "band_gap_eV": 0.0, "magnetic_order": "none"}, "structure": {"cell": {"a": 4.851, "c": 6.088}, "sites": [["Sc", "2a", 0, 0, 0], ["Sc", "2c", "1/3", "2/3", 0.25], ["Al", "2d", "1/3", "2/3", 0.75]], "relaxed_in": "PBEsol", "starting_structure": "a calculated one from the Materials Project", "before_relaxation": {"space_group": "P6_3/mmc", "cell": {"a": 4.893, "c": 6.161}, "sites": [["Sc", "2a", 0, 0, 0], ["Sc", "2c", "1/3", "2/3", 0.25], ["Al", "2d", "1/3", "2/3", 0.75]]}}, "notes_on_the_results": {"notes": ["Relaxed Sc₂Al: space group P6_3/mmc, 6 atoms in the primitive cell, 20.68 Å³ per atom, 3.13 g/cm³", "Neighbours: Sc1 has 8 Sc (2 at 3.04 and 6 at 3.19 Å) and 6 Al at 3.19 Å. Sc2 has 5 Al (3 at 2.80 and 2 at 3.04 Å) and 6 Sc at 3.19 Å. Al has 11 Sc (3 at 2.80, 2 at 3.04 and 6 at 3.19 Å).", "Formation energy: −0.354 eV per atom, from hcp Sc (space group P6_3/mmc) and fcc Al (space group Fm-3m).", "Magnetism: no moments. No lower state came from starting with parallel or opposed spins.", "Band gap (PBEsol): none, so it is a metal. The density of states at the Fermi level, averaged over about 0.1 eV, is 1.39 per eV per atom."]}, "run_times": {"this_calculation": ["VASP, PBEsol single point, 10 runs: from 29 s (6 atoms, 48 k-points, spin-polarised, light settings) to 2.5 min (12 atoms, 144 k-points, spin-polarised, light settings) on 16 vCPUs, summing to 11 min.", "The learned potential PET-OMat, finite-difference Hessian to precondition DFT's relaxation, 2 runs (6 atoms): 10 s each on 4 vCPUs (AMD EPYC).", "VASP, PBEsol relaxation, 2 runs (6 atoms, 3 steps): 45 s (180 k-points) and 70 s (448 k-points) on 16 vCPUs.", "VASP, PBEsol single point with band energies (6 atoms, 448 k-points, bands at 104 k-points): 90 s on 16 vCPUs (Intel Xeon).", "Together these used 3.9 vCPU-hours."]}}